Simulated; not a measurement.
{"formula": "Ta4AlC3", "space_group": "P6_3/mmc", "property": "the elastic constants, and the bulk, shear and Young's moduli", "method": {"name": "small strains, starting from the crystal as relaxed in revTPSS", "program": "VASP 6.6.1", "run_in": "revTPSS", "as_run": ["VASP strained the relaxed crystal, in revTPSS."], "in_general": "The cell is strained slightly along each independent direction, its atoms are relaxed, and the elastic constants are read from the stresses, in the ground state's own method and magnetic order. The moduli are Hill's means for a dense polycrystal at 0 K. They say how a perfect crystal gives at first, and nothing of when it yields or breaks. Our DFT code, VASP or ABINIT gives the forces and stresses, and our own scripts fit the constants to them. Outside our DFT code they also relax the atoms, and they correct VASP's stress for its cutoff.", "caveats": ["Two forms have this group. This is β, with some Ta in trigonal prisms of C, and α is calculated apart."]}, "notes": ["VASP strained the relaxed crystal, in revTPSS."], "structure": {"cell": {"a": 3.077, "c": 24.573}, "sites": [["Ta", "4f", "1/3", "2/3", 0.0547], ["Ta", "4f", "1/3", "2/3", 0.6593], ["Al", "2c", "1/3", "2/3", 0.25], ["C", "2a", 0, 0, 0], ["C", "4e", 0, 0, 0.1101]], "relaxed_in": "revTPSS", "starting_structure": "a calculated one from the Materials Project"}, "values": {"bulk_modulus_in_GPa": 252, "shear_modulus_in_GPa": 159, "Young's_modulus_in_GPa": 394}, "notes_on_the_results": {"notes": ["Elastic constants in GPa (atoms relaxed under strains of about 2%, x along a and y in the plane of a and b): C₁₁ = 479, C₁₂ = 139, C₁₃ = 148, C₃₃ = 437, C₄₄ = 153.", "A polycrystal, by Hill's mean: bulk modulus 252 GPa, shear modulus 159 GPa, Young's modulus 394 GPa, Poisson's ratio 0.24."]}, "run_times": {"this_calculation": ["The learned potential PET-OMat, finite-difference Hessian to precondition DFT's relaxation, 4 runs (16 atoms): 7 to 9 s each on 4 vCPUs (AMD EPYC), summing to 30 s.", "VASP, revTPSS relaxation in a fixed cell for the elastic constants, 2 runs (16 atoms, 1,083 k-points): 16 min (3 steps) and 19 min (4 steps) on 16 vCPUs (AMD EPYC).", "VASP, revTPSS relaxation in a fixed cell for the elastic constants, 2 runs (16 atoms, 1,083 k-points): 42 min (3 steps) and 44 min (4 steps) on 32 vCPUs.", "Together these used 55 vCPU-hours."]}}